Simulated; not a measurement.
{"formula": "CsKLiH3", "space_group": "P2_1/m", "property": "spin–orbit splittings at the band edges", "method": {"name": "r²SCAN with spin–orbit coupling", "program": "dft", "known_error": "In our tests on 11 semiconductors with no atom heavier than tellurium, r²SCAN's split-off energies were typically 5% under the measured ones (in Carrier and Wei, arXiv:cond-mat/0403409), while its gaps are usually too narrow, and its spin splittings have had only one test against measurement (Sakano et al., arXiv:1205.3005)."}, "notes": ["The bands, and so the gap, were made self-consistent with spin–orbit coupling, with no atom moved.", "The crystal has an inversion, which with time reversal keeps every level twofold, so no band's spins are split.", "Coordinates of k are in the reciprocal axes of the conventional cell.", "The remaining notes are on the crystal's structure and ground state.", "The gap in r²SCAN is typically 20 to 30% too narrow, by our tests."], "values": {"r²SCAN_gap_without_the_coupling_eV": 3.29, "r²SCAN_gap_with_the_coupling_eV": 3.29, "valence_top_at": "Γ", "conduction_bottom_at": "zone-boundary point k = (0.5, 0, 0)", "valence_spin_splitting_meV": 0, "valence_spin_splitting_coefficient_α_eV_Å": 0, "conduction_spin_splitting_meV": 0, "conduction_spin_splitting_coefficient_α_eV_Å": 0}, "structure": {"cell": {"a": 8.467, "b": 3.915, "c": 8.763, "beta": 102.99}, "sites": [["Cs", "2e", 0.2143, 0.25, 0.1841], ["K", "2e", 0.1658, 0.25, 0.6482], ["Li", "2e", 0.6035, 0.25, 0.0768], ["H", "2e", 0.4704, 0.25, 0.8753], ["H", "2e", 0.8242, 0.25, 0.1145], ["H", "2e", 0.834, 0.25, 0.566]], "relaxed_in": "r²SCAN", "starting_structure": "a calculated one from the Alexandria database"}, "ground_state": {"method": "r²SCAN", "program": "dft", "energy_above_hull_meV_per_atom": 55, "magnetic_order": "none"}, "notes_on_the_results": {"notes": ["Without the coupling, neither edge is a threefold level that lies clear of the other bands, so no split-off energy is given."]}, "run_times": {"this_property": ["r²SCAN+SOC single point with band energies (12 atoms, 36 k-points, with a search for the band edges over many further k-points): 7 s on 16 vCPUs (Intel Xeon)."]}}